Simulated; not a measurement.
{"formula": "Dy2ZnS4", "space_group": "Pnma", "property": "point defect", "of": {"defect": "F on S's site", "site": ["S", "4c", 0.069, 0.25, 0.7419]}, "method": {"name": "r²SCAN supercell at one k-point, searched from several starting structures in PBEsol, corrected for its size, and set against HSE06's band edges", "program": "VASP 6.6.1, with our DFT code for the band edges and the permittivity, and pydefect 0.10.1 for the correction"}, "notes": ["Aligned by the mean electrostatic potential, HSE06's valence-band top lies 0.38 eV below r²SCAN's, and its conduction-band bottom 0.19 eV above r²SCAN's, whose gap is 2.75 eV with the supercell's settings. The 4f electrons of Dy are held in the core, so any band edge, level or trapping that they would bring is left out. Unless it is said below, a deep level stays put while those edges move, so its depth changes by that edge's shift.", "The remaining notes are on the crystal's structure and ground state.", "Dy is calculated as trivalent, with its 4f electrons held in the core, so their moment and levels are left out. Its PAW file is pslibrary's, regenerated with an added f projector that was set by agreement with VASP.", "The gap in r²SCAN is usually too narrow, but the 4f levels that are left out, above all Pr's and Tb's, can really lie inside a wide gap, and make the real one narrower still."], "caution": "Some of these results are doubtful; see the notes after them.", "structure": {"cell": {"a": 13.49, "b": 7.879, "c": 6.301}, "sites": [["Dy", "4a", 0, 0, 0], ["Dy", "4c", 0.2336, 0.25, 0.4939], ["Zn", "4c", 0.4081, 0.25, 0.911], ["S", "4c", 0.069, 0.25, 0.7419], ["S", "4c", 0.4098, 0.25, 0.2731], ["S", "8d", 0.1681, 0.5154, 0.2454]], "relaxed_in": "r²SCAN", "starting_structure": "a calculated one from the Materials Project"}, "values": {"host_band_gap_eV": 3.32, "stable_charges": [1, -1], "transition_levels": [{"charges": "+1/-1", "above_valence_band_eV": 2.85, "below_conduction_band_eV": 0.47}], "formation_energy_with_fermi_level_at_valence_band_top_eV": {"+1": -0.86, "-1": 4.85, "-2": 8.32}, "formation_energy_with_fermi_level_in_mid_gap_eV": 0.8, "growth_for_these_energies": {"favours_the_defect": "most", "chemical_potentials_from_elements_at_0_K_eV": {"F": -5.09, "S": -1.96}, "in_equilibrium_with": ["the phases into which the crystal would decompose, in its place", "elemental Zn", "solid ZnS from the Materials Project", "solid Dy₂S₃ (structure by analogy)", "solid DySF (structure by analogy)"]}}, "ground_state": {"method": "r²SCAN", "program": "our DFT code", "energy_above_hull_meV_per_atom": 19, "magnetic_order_without_4f_moments": "none"}, "notes_on_the_results": {"notes": ["Charges from +1 to −3 were calculated, in a supercell of 56 atoms whose images lie 10.1 Å apart. There, at one mean-value k-point, away from Γ, VASP relaxed 22 defect structures with PBEsol, and then, with r²SCAN, the best at each charge that the defect held. A relaxation stops, often at its first step in the second functional, once it is predicted to gain under 4 meV more in the first or 8 meV in the second, and that gain is counted. One that runs out of steps may have up to 50 meV left. The size correction (after Kumagai and Oba) uses a static permittivity of 12.2 to 14.8 by axis. Of three sites it is on the one that is lowest at a charge of +1, by 0.00 and 0.36 eV in PBEsol. Its other charges were started only there, and on another site its levels may differ.", "The level (+1/−1) takes more than one electron at once (negative U), and there the charge 0 lies 0.19 eV higher with its electron self-trapped (and its self-interaction taken out).", "At a charge of +1, it has 2 Dy at 2.23 Å, where S had 1 Zn at 2.38 Å and 3 Dy at 2.72 Å (of which 1 Dy is now 3.52 Å away and 1 Zn is now 3.19 Å away), and lies 0.7 Å off the site. At a charge of −1, it has 2 Dy at 2.14 to 2.23 Å, where S had 1 Zn at 2.38 Å and 3 Dy at 2.72 Å (of which 1 Dy is now 3.67 Å away and 1 Zn is now 3.12 Å away), and lies 1.3 Å off the site.", "At a charge of −3 it or the atoms near it can rearrange, but the best such structure that was found misses being stable by 0.65 eV where it comes nearest: it has 3 Dy at 2.26 to 2.46 Å, where S had 1 Zn at 2.38 Å and 3 Dy at 2.72 Å (of which 1 Zn is now 3.06 Å away), and lies 1.3 Å off the site.", "These energies put the crystal 19 meV per atom above its competing phases of other formulas, which is within the functional's error, so it is taken as level with them, which narrows the chemical potentials' range or fixes them.", "The following capture's numbers are only for information, and aren't settled, since one of its two states is never stable. At a charge of 0 the defect can capture a hole from the valence-band top, which frees 3.04 eV. The atoms then move, by 6.8 amu^½ Å in mass-weighted distance, and give 0.83 eV to phonons, so the emission peaks at 2.21 eV. Of that relaxation, 0.13 eV is the correction for the cell's size, mostly for the ions' polarisation beyond it. The motion and its forces are only those within the cell. By the forces that set off that motion, the phonons' mean energy is 23 meV, and so the Huang–Rhys factor is 37. That makes the band 0.32 eV wide at half its height in the cold, and 0.50 eV at 300 K. The two states' parabolas cross 1.5 eV up, which is the classical barrier to capture without light. Any error in HSE06's gap passes into these energies. This capture is at the level (+1/0), 3.04 eV above the valence-band top and 0.28 eV below the conduction-band bottom. That isn't among the levels above, since the state at a charge of 0 misses being stable by 0.19 eV where it comes nearest. In that state the electron traps itself. 26% of its orbital is on one Zn, with 20% on one Dy nearby. The Zn's 3 bonds to S, of 2.22 to 2.27 Å, lengthen by 0.11 Å. The Zn moves 0.71 Å out of the plane of those three. Of the atoms that hold it, one Dy and one Zn close from 3.90 to 3.22 Å.", "These numbers aren't settled, and are only for information. With the Fermi level at the valence-band top, the formation energy came out at 12.14 eV at a charge of −3.", "With the Fermi level at the valence-band top, the formation energy is 2.18 eV at a charge of 0. By these runs that charge is never stable.", "F₂ is taken as no richer than at 1000 K and 1 bar, and all else is at 0 K. With the Fermi level less than 0.86 eV above the valence-band top its energy is below zero, so it would form until it had pushed the Fermi level back.", "Only the nearest neighbours are listed, so longer bonds may be left out. HSE06 often makes so wide a gap too narrow, by a few tenths of an eV or, in the widest, by over 2 eV, so levels may lie further from one edge or both than is given, and one just inside the true gap may be missed. The edges' error also passes into the formation energies of charged states, and of those with a shallow or localised carrier.", "The remaining notes are on the crystal's structure and ground state.", "Learned potentials relaxed some other structures of this formula and put them higher, and DFT didn't calculate them, so one may still be lower."], "on_the_method": {"known_error": "Twenty donors' levels were 0.15 eV from measured ones on average, but the seven deeper than 0.1 eV were 0.4 off and the worst 1.4; formation energies were 0.5 eV off for Schottky and Frenkel pairs, nearly all in halides, and a like calculation of neutral oxygen vacancies was 0.8 eV off."}}, "run_times": {"this_property": ["Our DFT code, r²SCAN single point (28 atoms, 18 k-points): 33 s on 4 vCPUs (Intel Xeon).", "Our DFT code, HSE06 single point (28 atoms, 18 k-points): 2.7 min on 32 vCPUs (Intel Xeon).", "Our DFT code, r²SCAN single point with band energies (28 atoms, 32 k-points, bands at 4 k-points): 10 s on 16 vCPUs (AMD EPYC).", "Our DFT code, r²SCAN DFPT Γ-point phonons, permittivity and Born charges with their ground state (28 atoms, 24 k-points, 192-point k-mesh for the field's response in a reduced basis): 13 min on 16 vCPUs (AMD EPYC).", "pydefect, finite-size charge corrections, 29 runs: 2 to 4 s each on 4 vCPUs (AMD EPYC), summing to 88 s.", "Its runs, timed or not, include those on the perfect crystal, and any on an element, but not those behind its hull of competing phases."]}}